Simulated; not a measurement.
{"formula": "CoGaCrO4", "space_group": "P4_122", "property": "a calculation that gave no result", "of": {"calculation": "magnetocrystalline anisotropy", "settings": {"functional": "r2SCAN", "self-consistent": false}}, "method": {"name": "magnetocrystalline anisotropy, for the crystal as relaxed in r²SCAN+U (U = 2.3 eV on Co and 1 eV on Cr)", "program": "dft"}, "notes": ["The remaining notes are on the crystal's structure and ground state.", "In our tests on oxides, the gap in r²SCAN with a U missed measured ones by 0.5 eV on average, and was about as often too wide as too narrow.", "r²SCAN+U can choose the wrong magnetic order, or give one to a crystal that really has none."], "structure": {"cell": {"a": 5.915, "c": 8.361}, "sites": [["Co", "4c", 0.2515, 0.2515, 0.375], ["Ga", "4a", 0, 0.2482, 0], ["Cr", "4b", 0.5, 0.2484, 0], ["O", "8d", 0.0223, 0.2488, 0.7625], ["O", "8d", 0.249, 0.4741, 0.9883]], "relaxed_in": "r²SCAN+U (U = 2.3 eV on Co and 1 eV on Cr)", "starting_structure": "a calculated one from the Open Quantum Materials Database"}, "ground_state": {"method": "r²SCAN+U", "program": "dft", "energy_above_hull_meV_per_atom": 2, "magnetic_order": "ferrimagnetic"}, "notes_on_the_results": {"notes": ["The anisotropy is not settled, since the spins' response to spin–orbit coupling comes out unstable. An unstable response may be the method's fault, or the calculated collinear order may be no minimum."]}, "run_times": {"this_calculation": ["r²SCAN single point with force-theorem magnetic anisotropy, stopped by an error, 3 runs (28 atoms, 32 k-points, spin-polarised): 58 to 97 s each on 16 vCPUs (AMD EPYC), summing to 3.6 min."]}}